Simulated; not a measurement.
{"formula": "Mg17Al12", "space_group": "I-43m", "property": "orbital make-up of the electronic states", "method": {"name": "r²SCAN, with Löwdin's projections of the states", "program": "our DFT code", "known_error": "In our tests on 61 crystals, our DFT code and VASP agreed within 0.05 eV on a centre and 1 point on a share nine times in ten, but another choice of orbitals often changes a share by 10 to 60% of itself, and typically moves a centre by 0.1 eV, or by 0.3 for an early metal's d and 0.7 for a metal's p."}, "notes": ["Our DFT code projects the states on free atoms' orbitals, made orthogonal by Löwdin's method, and our own script averages over energy, so counts and shares are approximate.", "A shell's centre is the mean energy of the middle 80% of its filled states, over all its element's atoms, and its marks are the means around their 10% and 90% points. Its count includes its share of the bonds, so a formally empty shell has one too.", "Energies are from the Fermi level, and states are counted down to −17 eV. A shell may have gaps between its marks, so its centre is a mean and needn't be a level. Weight in a distant band can pull a mark far out, and the centre too.", "Densities of states are of both spins, and are converged to about 5%, except beside narrow peaks and in dips. Those at the Fermi level are averaged over about 0.1 eV, so beside a steep edge they take in its tail."], "caution": "Some of these results are doubtful; see the notes after them.", "structure": {"cell": {"a": 10.459}, "sites": [["Mg", "2a", 0, 0, 0], ["Mg", "8c", 0.1726, 0.1726, 0.1726], ["Mg", "24g", 0.1432, 0.1432, 0.4592], ["Al", "24g", 0.0907, 0.0907, 0.7237]], "relaxed_in": "r²SCAN", "starting_structure": "a calculated one from the Materials Project"}, "values": {"filled_shells": {"Al 3p": {"electrons_per_atom": 3.0, "centre_eV": -3.23, "lower_mark_eV": -6.5, "upper_mark_eV": -0.9}}, "states_at_the_fermi_level_per_eV_per_atom": 0.34, "mean_states_per_eV_per_atom_in_ranges_from_the_fermi_level": {"−1.5 to 0 eV": 0.34, "−0.3 to 0 eV": 0.33, "0 to 0.3 eV": 0.32, "0 to 1.5 eV": 0.41}, "shares_at_the_fermi_level_percent": {"Al 3p": 41, "the rest": 59}, "states_at_the_fermi_level_per_eV_per_atom_of_its_element": {"Al 3p": 0.33}}, "ground_state": {"method": "r²SCAN", "program": "our DFT code", "energy_above_hull_meV_per_atom": 1, "magnetic_order": "none"}, "notes_on_the_results": {"notes": ["Within 1.5 eV of the Fermi level the density of states, per eV and atom and averaged over about 0.1 eV, is highest (0.48) at +0.55 eV. Within 1.5 eV of the Fermi level it is lowest (0.22) at −0.55 eV.", "The rest of the states lies in shells that aren't named, such as most elements' outer s, or in no orbital, as between the atoms. At the Fermi level it is so large that the named shells are a poor description. Most metals' empty p shells aren't projected on, so their neighbours' counts and shares take in part of that weight."]}, "run_times": {"this_property": ["Our DFT code, r²SCAN single point with density of states (29 atoms, 5×5×5 k-mesh, 9×9×9 k-mesh for the density of states): 40 s on 16 vCPUs (AMD EPYC)."]}}